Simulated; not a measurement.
{"material": "amorphous SiO₂/largely crystalline HfO₂ with an oxide layer of 75% Nb and 25% Ba", "family": "dipole layers between amorphous silica and largely crystalline hafnia", "design": {"dopant": "Nb", "codopant": "Ba", "share": 25}, "added_cations_1e14_per_cm2": {"Ba": 1.81, "Nb": 5.44}, "method": "Learned potentials made this structure. NEP89 quenched the two films, and PET-MAD relaxed them, and then, with every mass set to 25 u, melted the middle of the stack at 5000 K, held it at 3200 K for 4.5 ps, cooled it to 1400 K in 9 ps and then to 100 K, and relaxed it. r²SCAN at 500 eV (PAW, Γ point, dipole correction) then relaxed it for up to 12 steps, towards 0.12 eV/Å. Atoms tagged 0 stayed where the potentials put them, and those tagged 2 moved as one body. The undoped stacks' and crystalline oxides' values were calculated beforehand in the DFT code, with the same PAW files. A threshold shift is the vacuum step of a blank, which is the same stack with a layer of HfO₂, less this stack's.", "check_against_measurements": "This method missed its check: for six elements, differences between mean shifts were 0.32 V off, where 0.25 was allowed and predicting no change gives 0.44. That supports a large change's direction, and not its size. The other quantities are unchecked. No measured shift was compared for Ba. No measured shift was compared for Nb.", "limits": "There is no silicon channel, gate metal or fixed charge, and the layer was put at the interface by hand. The potentials have no explicit long-range electrostatics. PET-MAD's energies favour large dipoles more than r²SCAN's do, so it probably exaggerates differences between layers. The slab's free faces can set its gap. The melt's height is fixed by an assumed volume for each oxide, which the added thickness mostly repeats.", "note": "This is one small glass. Its step scatters from glass to glass by 0.6 to 1.2 V, depending on the layer, so only the mean of many is a prediction. A state's shares are as the DFT code divides it among the atoms, and another division would give other shares.", "zero_of_the_shifts": "The blank only adds HfO₂ to HfO₂, which should shift nothing, yet its vacuum step lies 0.26 ± 0.05 V from that of the stack with no layer, for an unknown cause. So the zero of these shifts is unsure by about that much, and those from the blank were mostly more negative than the measured ones.", "threshold_shift_of_all_cells_V": {"mean": -0.672, "standard_error": 0.066, "cells": 127, "mean_from_the_stack_with_no_layer": -0.406}, "r2SCAN": {"vacuum_step_hafnia_less_silica_eV": -1.157, "slab_gap_eV": 3.148, "highest_filled_state_shares": {"O": 0.94, "Si": 0.02, "Hf": 0.03, "Ba": 0.0, "Nb": 0.01}, "lowest_empty_state_shares": {"O": 0.36, "Si": 0.0, "Hf": 0.07, "Ba": 0.01, "Nb": 0.56}, "threshold_shift_V": -0.533, "largest_force_left_eV_per_angstrom": 0.111, "dopants": {"Ba": {"effective_coordination_number": 5.04, "oxygen_bond_angstrom": 2.728, "share_of_its_oxygens_on_Si": 0.2, "share_of_its_oxygens_on_Hf": 0.3}, "Nb": {"effective_coordination_number": 4.62, "oxygen_bond_angstrom": 1.924, "share_of_its_oxygens_on_Si": 0.24, "share_of_its_oxygens_on_Hf": 0.59}}, "Si_O_Si_bridges": 44, "oxygens_on_one_Si": 8, "O_O_bonds": 0}, "structure_from_the_learned_potentials": {"cell_angstrom": [10.5, 10.5, 30.0], "elements": "O O O O O O O O O Si O O Si Si O Si Si Si O O O O O O O Si O O O O O Si O O O O O O O O O O Si Si Si O Si O O O Si O O O Si Si O O Si Si Si O Si O Si Si O O Si O Si Si O Hf O O O O O O O Hf Hf O O O Hf Hf O Hf O O O Hf Hf O Hf O O O Hf O O O O O O Hf O O O O Hf O O Hf O Hf Hf O O O O Hf O Hf O O O O O Hf O Hf Hf O Hf Hf O Hf O Hf O O Ba O O Ba O Nb O Nb O Nb O O O Nb Nb Nb O O O O O O O O O", "tags": "1001000100101011101011011101100011011110001100100000001011101111101100002221211212211121211222111111121212112122211111221221121112222212212221221111111111111111111111111", "positions_angstrom": [[3.031, 2.226, 10.248], [7.977, 2.748, 7.038], [0.426, 9.484, 7.62], [2.864, 9.436, 12.765], [2.584, 2.646, 5.911], [4.185, 0.449, 6.372], [9.515, 9.741, 5.434], [1.598, 5.556, 10.051], [2.039, 4.202, 7.937], [7.746, 1.691, 8.234], [2.09, 10.278, 10.286], [6.371, 1.012, 7.777], [1.969, 1.236, 9.625], [0.568, 9.525, 5.994], [2.84, 5.961, 12.361], [5.255, 4.929, 9.868], [1.524, 6.342, 11.458], [9.56, 9.828, 8.408], [6.816, 9.199, 10.355], [1.297, 8.131, 5.497], [8.573, 6.21, 10.254], [3.952, 2.086, 12.651], [8.597, 4.931, 5.797], [8.636, 8.121, 12.063], [7.668, 2.095, 9.793], [0.487, 2.367, 11.708], [0.085, 3.268, 6.409], [7.998, 5.482, 12.706], [5.291, 5.987, 11.128], [8.351, 9.051, 7.653], [9.152, 0.88, 8.238], [5.559, 10.349, 7.03], [9.427, 2.727, 11.832], [0.028, 6.207, 12.108], [2.138, 6.81, 7.672], [5.124, 0.713, 10.506], [9.49, 9.382, 9.956], [0.92, 1.218, 12.802], [0.578, 1.881, 10.15], [9.245, 4.48, 8.381], [2.243, 1.184, 8.063], [7.773, 6.522, 7.748], [8.912, 6.454, 11.826], [3.919, 8.853, 13.891], [9.147, 3.828, 6.872], [1.614, 5.299, 5.614], [4.402, 2.102, 11.06], [8.038, 7.598, 5.411], [1.598, 0.23, 5.661], [6.657, 4.666, 9.008], [1.607, 3.85, 6.419], [4.051, 5.562, 8.93], [10.165, 6.702, 6.777], [6.602, 9.758, 5.89], [8.065, 1.966, 11.357], [1.216, 6.734, 6.337], [1.494, 3.467, 12.366], [4.711, 7.58, 13.236], [5.333, 9.675, 9.89], [2.69, 1.112, 6.494], [4.47, 6.129, 12.545], [4.186, 8.762, 10.58], [8.269, 9.363, 11.039], [4.912, 10.04, 14.291], [2.717, 9.11, 11.178], [8.066, 5.465, 8.928], [5.042, 3.489, 10.551], [8.298, 0.345, 11.789], [8.619, 6.443, 6.375], [5.19, 9.317, 8.262], [2.451, 5.576, 8.685], [8.099, 9.102, 6.041], [5.584, 3.955, 22.772], [4.114, 7.456, 24.159], [2.818, 2.209, 24.534], [3.304, 5.858, 16.621], [5.26, 9.206, 24.584], [6.952, 5.792, 20.935], [9.546, 5.693, 20.822], [8.113, 3.957, 22.582], [9.88, 7.366, 18.937], [6.7, 5.706, 23.062], [1.449, 2.209, 23.059], [1.825, 2.242, 20.923], [9.461, 2.211, 20.344], [9.546, 9.227, 20.653], [1.451, 9.208, 23.057], [8.394, 7.478, 20.483], [0.012, 2.206, 24.586], [3.128, 0.598, 20.5], [6.948, 4.051, 19.058], [2.819, 9.21, 24.532], [2.817, 5.712, 24.533], [4.114, 0.456, 24.162], [8.448, 3.904, 20.429], [7.02, 7.448, 18.981], [2.942, 3.912, 20.366], [2.007, 2.277, 17.407], [1.176, 9.304, 16.941], [1.898, 3.731, 15.008], [5.683, 9.192, 19.435], [2.864, 7.458, 22.574], [1.669, 9.054, 20.855], [5.258, 5.705, 24.584], [1.851, 7.408, 18.713], [8.068, 5.708, 24.538], [7.124, 0.369, 19.04], [5.802, 2.231, 19.195], [0.334, 3.958, 22.772], [4.278, 2.391, 20.573], [0.335, 7.458, 22.771], [0.012, 9.207, 24.584], [9.364, 7.457, 24.164], [6.978, 2.827, 12.124], [1.863, 4.581, 18.67], [5.762, 5.764, 19.312], [4.203, 5.618, 20.57], [0.491, 9.186, 19.103], [4.112, 3.955, 24.162], [8.114, 0.457, 22.58], [6.977, 2.198, 20.9], [8.07, 2.209, 24.539], [8.115, 7.456, 22.58], [5.498, 1.058, 15.478], [1.655, 5.747, 20.899], [6.701, 2.208, 23.064], [6.981, 9.14, 20.965], [4.46, 3.856, 18.456], [4.216, 9.184, 20.816], [2.863, 0.458, 22.576], [5.586, 0.458, 22.772], [9.366, 0.456, 24.163], [0.335, 0.457, 22.768], [1.449, 5.709, 23.058], [3.114, 7.479, 20.439], [5.26, 2.206, 24.589], [6.702, 9.207, 23.062], [8.526, 0.5, 20.495], [5.588, 7.456, 22.771], [9.364, 3.957, 24.166], [8.069, 9.21, 24.537], [3.156, 3.81, 16.832], [2.861, 3.958, 22.578], [0.011, 5.708, 24.587], [9.93, 4.112, 16.055], [7.667, 4.558, 15.156], [4.552, 7.528, 18.912], [10.173, 10.098, 14.278], [9.685, 4.478, 18.684], [2.272, 0.477, 16.908], [4.007, 0.063, 16.76], [8.144, 0.743, 17.186], [5.104, 4.976, 13.522], [6.813, 4.081, 13.668], [4.043, 2.526, 15.516], [1.957, 0.151, 18.911], [7.309, 10.146, 16.023], [2.182, 7.349, 16.62], [2.382, 2.386, 13.816], [0.384, 5.735, 19.336], [1.88, 0.903, 15.03], [0.672, 6.593, 16.147], [6.511, 2.332, 14.447], [9.394, 1.517, 16.101], [1.671, 7.905, 11.068], [9.509, 10.492, 18.451], [4.684, 0.462, 19.142], [2.98, 8.287, 15.125], [6.529, 1.897, 17.196]]}, "structure_after_r2SCAN": {"cell_angstrom": [10.5, 10.5, 30.0], "elements": "O O O O O O O O O Si O O Si Si O Si Si Si O O O O O O O Si O O O O O Si O O O O O O O O O O Si Si Si O Si O O O Si O O O Si Si O O Si Si Si O Si O Si Si O O Si O Si Si O Hf O O O O O O O Hf Hf O O O Hf Hf O Hf O O O Hf Hf O Hf O O O Hf O O O O O O Hf O O O O Hf O O Hf O Hf Hf O O O O Hf O Hf O O O O O Hf O Hf Hf O Hf Hf O Hf O Hf O O Ba O O Ba O Nb O Nb O Nb O O O Nb Nb Nb O O O O O O O O O", "tags": "1001000100101011101011011101100011011110001100100000001011101111101100002221211212211121211222111111121212112122211111221221121112222212212221221111111111111111111111111", "positions_angstrom": [[2.942, 2.066, 10.357], [7.977, 2.748, 7.038], [0.426, 9.484, 7.62], [3.032, 9.511, 12.642], [2.584, 2.646, 5.911], [4.185, 0.449, 6.372], [9.515, 9.741, 5.434], [1.596, 5.585, 10.048], [2.039, 4.202, 7.937], [7.746, 1.691, 8.234], [2.01, 10.155, 10.174], [6.371, 1.012, 7.777], [1.902, 1.153, 9.611], [0.568, 9.525, 5.994], [2.836, 5.911, 12.364], [5.239, 4.842, 9.812], [1.518, 6.315, 11.482], [9.56, 9.828, 8.408], [6.795, 9.095, 10.364], [1.297, 8.131, 5.497], [8.564, 6.18, 10.277], [4.093, 2.068, 12.596], [8.597, 4.931, 5.797], [8.656, 8.122, 12.054], [7.689, 2.109, 9.777], [0.479, 2.282, 11.708], [0.085, 3.268, 6.409], [8.048, 5.52, 12.79], [5.301, 5.8, 11.127], [8.351, 9.051, 7.653], [9.152, 0.88, 8.238], [5.559, 10.349, 7.03], [9.426, 2.654, 11.907], [0.023, 6.155, 12.131], [2.138, 6.81, 7.672], [5.115, 0.617, 10.466], [9.459, 9.39, 9.959], [0.993, 1.122, 12.743], [0.516, 1.81, 10.14], [9.245, 4.48, 8.381], [2.243, 1.184, 8.063], [7.773, 6.522, 7.748], [8.92, 6.463, 11.832], [4.147, 8.862, 13.678], [9.147, 3.828, 6.872], [1.614, 5.299, 5.614], [4.405, 2.012, 10.985], [8.038, 7.598, 5.411], [1.598, 0.23, 5.661], [6.657, 4.666, 9.008], [1.607, 3.85, 6.419], [4.051, 5.562, 8.93], [10.165, 6.702, 6.777], [6.602, 9.758, 5.89], [8.026, 2.0, 11.356], [1.216, 6.734, 6.337], [1.492, 3.394, 12.346], [4.828, 7.538, 13.021], [5.326, 9.588, 9.878], [2.69, 1.112, 6.494], [4.468, 6.051, 12.505], [4.144, 8.648, 10.468], [8.237, 9.369, 11.043], [5.236, 9.986, 13.982], [2.719, 9.072, 11.112], [8.066, 5.465, 8.928], [4.967, 3.339, 10.286], [8.183, 0.361, 11.755], [8.619, 6.443, 6.375], [5.19, 9.317, 8.262], [2.451, 5.576, 8.685], [8.099, 9.102, 6.041], [5.871, 3.801, 22.435], [4.401, 7.302, 23.823], [3.105, 2.054, 24.198], [3.517, 5.779, 16.308], [5.548, 9.051, 24.248], [7.237, 5.633, 20.585], [9.835, 5.547, 20.492], [8.4, 3.803, 22.245], [10.127, 7.229, 18.605], [6.987, 5.551, 22.726], [1.737, 2.054, 22.723], [2.123, 2.098, 20.587], [9.75, 2.084, 20.01], [9.799, 9.087, 20.323], [1.738, 9.053, 22.72], [8.648, 7.334, 20.139], [0.299, 2.051, 24.249], [3.448, 0.495, 20.191], [7.266, 3.898, 18.71], [3.106, 9.056, 24.195], [3.104, 5.557, 24.197], [4.401, 0.301, 23.825], [8.735, 3.769, 20.098], [7.286, 7.306, 18.639], [3.223, 3.782, 20.038], [2.581, 2.067, 17.364], [1.443, 9.181, 16.686], [2.005, 3.574, 14.978], [5.95, 9.051, 19.098], [3.151, 7.303, 22.238], [1.912, 8.833, 20.547], [5.546, 5.55, 24.248], [2.095, 7.232, 18.382], [8.355, 5.554, 24.202], [7.422, 0.252, 18.706], [6.097, 2.109, 18.875], [0.621, 3.804, 22.436], [4.578, 2.292, 20.237], [0.622, 7.304, 22.435], [0.299, 9.053, 24.248], [9.652, 7.303, 23.828], [6.953, 3.01, 11.961], [2.156, 4.446, 18.338], [6.024, 5.61, 18.958], [4.485, 5.487, 20.247], [0.746, 9.031, 18.806], [4.4, 3.8, 23.826], [8.401, 0.303, 22.244], [7.27, 2.053, 20.571], [8.357, 2.055, 24.203], [8.402, 7.302, 22.244], [5.745, 1.049, 15.162], [1.928, 5.583, 20.566], [6.988, 2.053, 22.728], [7.249, 8.997, 20.621], [4.789, 3.816, 18.153], [4.49, 9.044, 20.48], [3.151, 0.303, 22.239], [5.873, 0.303, 22.436], [9.654, 0.301, 23.827], [0.622, 0.303, 22.432], [1.736, 5.554, 22.722], [3.391, 7.339, 20.11], [5.548, 2.052, 24.253], [6.989, 9.052, 22.725], [8.807, 0.372, 20.166], [5.875, 7.302, 22.435], [9.651, 3.802, 23.83], [8.356, 9.055, 24.201], [3.403, 3.75, 16.607], [3.148, 3.803, 22.242], [0.298, 5.553, 24.25], [9.93, 4.24, 15.615], [7.447, 4.642, 15.21], [4.809, 7.394, 18.577], [10.427, 9.84, 14.254], [9.977, 4.36, 18.312], [2.668, 0.323, 16.712], [4.391, -0.113, 16.461], [8.466, 0.676, 16.883], [5.03, 4.929, 13.547], [6.796, 4.146, 13.632], [4.277, 2.45, 15.249], [2.291, -0.096, 18.651], [7.86, 10.049, 15.628], [2.397, 7.261, 16.31], [2.478, 2.291, 13.714], [0.652, 5.6, 19.004], [2.083, 0.798, 14.915], [0.888, 6.554, 15.735], [6.884, 2.305, 14.242], [9.661, 1.649, 15.923], [1.631, 7.899, 11.197], [9.822, 10.391, 18.128], [4.984, 0.344, 18.843], [3.242, 8.302, 14.923], [6.741, 1.719, 16.88]]}, "run_times": ["melt and quench of 2 cells with the learned potential PET-MAD, 64 runs (169 atoms): 2,236 to 5,344 s each on 4 vCPUs (AMD EPYC, Intel Xeon).", "r²SCAN relaxation, 127 runs (169 atoms): 127 to 1,087 s each on 16 vCPUs (AMD EPYC, Intel Xeon).", "HSE06 single point, 4 runs (169 atoms): 777 to 958 s each on 16 vCPUs (Intel Xeon)."]}